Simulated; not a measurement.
{"material": "amorphous Ge₃₇Te₆₃", "family": "infrared chalcogenide glasses", "design": {"base": "Ge", "second": "Te", "second_percent": 63, "third": null, "third_percent": 0, "fourth": null, "fourth_percent": 0}, "nominal_atomic_percent": {"Ge": 37.0, "Te": 63.0}, "method": "One cell of this glass, which learned potentials quenched from the melt and DFT then relaxed. One cell's values scatter about the glass's. The melts were cooled under a load, which was chosen to bring six trial glasses near their measured densities. So fast a quench leaves more disorder than a real glass has, and the composition may really crystallise or unmix. VASP then calculated the cells in r²SCAN+rVV10 at one k-point, without spin. A cell counts as relaxed if no force is over 0.15 eV/Å. A learned potential proposes how the ions follow a strain or a field, and directions in which it slides are pinned. That can leave one cell's modulus a fifth too high. The moduli are Voigt's averages, an upper bound. Neighbours are counted within 0.4 Å of the sum of their covalent radii but not across four-membered rings, and their means are over the atoms. The mean bond length averages each kind of bond's median. The formation energy is from the elements' crystals and molecules, whose runs had their own cutoff and k-meshes, with no correction. The electrons' responses are plain r²SCAN's. The spectrum is of independent electrons on a finer mesh, with the empty bands raised by HSE06's shift. Tauc's line is fitted where α is 100,000 to 400,000 per cm. The index is at 1550 nm, from that spectrum alone. The index leaves out the defects' absorption, below the Tauc gap or under 0.25 eV in r²SCAN. A nearly gapless cell's index can be a fifth from the others'.", "check_against_measurements": {"summary": "Against measurements on chalcogenide films and glasses, this method's mean error, and its root-mean-square error in a change, were: density 3% low and 4% (32 cases, and 1 with no value); Young's modulus 14% low and 20% (32 cases); index 7% high and 11% (18 cases); dielectric constant κ 4% high and 24% (8 cases, and 2 with no value); Tauc gap 22% low and 29% (27 cases). Over amorphous materials of all sorts, they were 1% high and 2% for 50 bond lengths, and 1% high and 13% for 53 coordination numbers. Between like materials the Tauc gap did no better than predicting no change. There were too few cases to judge dielectric constant κ. No formation energy or thermal conductivity was compared.", "properties": {"density": {"bar": "met", "least_change_taken_as_resolved": "10%"}, "Young's modulus": {"bar": "missed, with an error in a change of 20%, against a bar of 13% and 44% for predicting no change", "least_change_taken_as_resolved": "22%"}, "refractive index": {"bar": "missed, with an error in a change of 11%, against a bar of 3.5% and 22% for predicting no change", "least_change_taken_as_resolved": "13%"}, "mean bond length": {"bar": "missed, with an error in a change of 2.7% among films, against a bar of 2% and 22% for predicting no change", "least_change_taken_as_resolved": "4%"}, "mean coordination number": {"bar": "missed, with an error in a change of 13% (15% among films), against a bar of 10% and 69% for predicting no change", "least_change_taken_as_resolved": "17%"}}, "failed": {"Tauc gap, between like materials": "an error in a change of 29%, against a bar of 9% and 24% for predicting no change"}}, "atoms_in_the_cell": {"Ge": 37, "Te": 63}, "density_g_per_cm3": 5.44, "youngs_modulus_gpa": 24.455, "mean_coordination": 2.76, "mean_bond_length_angstrom": 2.686, "formation_energy_ev_per_atom": 0.064, "bulk_modulus_gpa": 19.306, "shear_modulus_gpa": 9.487, "failures": [], "structure_from_the_learned_potential": {"cubic_cell_side_angstrom": 14.741, "positions_angstrom": {"Ge": [[14.492, 7.734, 3.777], [10.549, 7.447, 10.675], [14.115, 11.789, 12.232], [10.695, 9.735, 13.188], [8.977, 5.999, 13.173], [0.179, 3.12, 10.06], [1.484, 3.637, 3.486], [3.777, 1.062, 2.412], [11.889, 2.923, 8.124], [8.573, 5.546, 6.925], [11.709, 7.925, 6.554], [11.371, 13.723, 7.509], [10.612, 14.105, 5.068], [11.358, 0.561, 1.708], [2.942, 7.367, 11.235], [8.514, 1.457, 13.84], [7.365, 1.07, 4.758], [14.556, 0.596, 7.962], [3.743, 8.849, 3.268], [8.357, 3.943, 8.778], [2.166, 9.739, 11.176], [3.53, 12.21, 13.066], [0.101, 3.45, 13.754], [5.158, 7.763, 7.719], [0.625, 14.625, 4.036], [7.09, 13.739, 11.063], [7.454, 12.755, 7.177], [5.133, 13.58, 14.484], [2.1, 6.571, 6.201], [6.094, 2.161, 13.924], [5.692, 5.835, 4.511], [4.07, 12.635, 3.943], [4.089, 11.514, 8.753], [4.436, 9.69, 1.082], [11.3, 8.812, 2.477], [0.735, 1.363, 0.229], [10.72, 13.46, 12.779]], "Te": [[6.331, 0.778, 2.211], [5.786, 11.648, 2.07], [9.089, 14.156, 0.695], [14.287, 8.352, 6.283], [13.145, 1.191, 10.123], [12.155, 13.158, 3.146], [5.356, 7.276, 10.373], [13.122, 11.883, 6.529], [2.356, 10.613, 4.459], [7.907, 7.88, 7.681], [8.126, 7.224, 0.995], [9.573, 10.047, 0.952], [9.955, 1.715, 4.02], [11.123, 5.376, 6.391], [6.183, 0.096, 8.173], [12.777, 0.18, 13.849], [11.597, 7.089, 13.148], [10.328, 9.391, 4.862], [10.107, 4.815, 10.543], [9.411, 0.795, 11.483], [5.208, 11.25, 11.153], [3.535, 13.902, 7.89], [8.093, 13.104, 4.656], [5.03, 0.475, 12.092], [0.33, 4.5, 5.821], [1.948, 5.937, 9.202], [2.171, 9.815, 8.456], [0.308, 6.067, 14.085], [1.502, 13.287, 11.779], [14.012, 5.543, 9.716], [9.451, 1.762, 7.88], [8.528, 8.704, 11.743], [13.023, 1.402, 6.051], [3.124, 2.638, 0.471], [2.155, 6.775, 3.157], [1.781, 2.339, 8.117], [4.529, 4.91, 2.434], [7.329, 12.337, 13.511], [11.91, 8.924, 8.978], [6.021, 3.392, 9.787], [9.844, 3.551, 0.064], [6.33, 4.338, 12.377], [11.105, 6.328, 1.764], [7.186, 4.419, 1.128], [12.426, 3.088, 12.858], [5.92, 8.253, 14.23], [9.463, 11.986, 8.529], [12.207, 12.549, 10.637], [1.891, 2.855, 11.923], [13.762, 9.54, 2.103], [5.79, 10.762, 6.956], [2.362, 13.63, 1.99], [4.517, 5.142, 6.72], [0.439, 12.791, 8.135], [2.379, 10.209, 14.353], [14.23, 1.886, 2.589], [13.344, 5.418, 3.533], [14.376, 9.248, 11.813], [2.986, 6.186, 13.604], [6.074, 8.397, 4.332], [7.957, 4.652, 4.562], [13.223, 12.163, 14.651], [2.862, 1.625, 4.789]]}}, "structure_relaxed_by_dft": {"cubic_cell_side_angstrom": 14.849, "positions_angstrom": {"Ge": [[14.608, 7.811, 3.68], [10.683, 7.547, 10.66], [14.336, 11.893, 12.409], [10.76, 9.88, 13.288], [9.214, 6.203, 13.302], [0.123, 3.077, 10.077], [1.479, 3.659, 3.299], [4.009, 1.109, 2.289], [11.819, 2.81, 7.976], [8.653, 5.595, 7.142], [11.723, 8.228, 6.569], [11.239, 13.798, 7.682], [10.547, 14.1, 5.184], [11.296, 0.682, 1.882], [2.936, 7.08, 11.233], [8.705, 1.602, 14.041], [7.252, 0.903, 4.708], [14.483, 0.508, 7.879], [3.894, 8.916, 3.278], [8.475, 3.998, 9.017], [2.267, 9.427, 11.048], [3.412, 12.188, 13.353], [0.278, 3.227, 13.834], [5.152, 7.891, 7.658], [1.213, 0.134, 4.38], [7.457, 14.061, 10.909], [7.266, 12.912, 7.303], [5.369, 13.629, 14.244], [1.989, 6.588, 6.028], [6.209, 2.23, 13.948], [5.784, 5.919, 4.524], [4.414, 12.679, 4.071], [4.018, 11.783, 9.047], [4.462, 9.803, 1.052], [11.17, 8.992, 2.663], [0.946, 1.078, 0.211], [11.002, 13.671, 13.118]], "Te": [[6.553, 0.651, 2.072], [5.892, 11.802, 1.844], [9.187, 14.332, 0.654], [14.322, 8.468, 6.207], [13.082, 1.237, 10.04], [11.888, 13.154, 3.13], [5.386, 7.246, 10.328], [12.886, 11.785, 6.771], [2.543, 10.723, 4.497], [7.921, 7.958, 7.746], [8.229, 7.269, 0.979], [9.538, 10.105, 0.953], [9.85, 1.633, 4.191], [11.263, 5.652, 6.818], [5.782, 0.175, 7.988], [13.091, 0.288, 14.004], [11.826, 7.303, 13.15], [10.433, 9.977, 5.012], [10.315, 4.849, 10.711], [9.62, 0.797, 11.72], [4.735, 10.444, 11.735], [3.31, 13.836, 7.375], [8.014, 13.079, 4.786], [5.329, 0.66, 11.988], [0.238, 4.407, 5.67], [1.868, 5.877, 9.135], [2.181, 9.932, 8.499], [0.369, 5.81, 14.305], [1.659, 13.212, 11.691], [14.057, 5.518, 9.718], [9.317, 1.735, 8.032], [8.63, 8.755, 11.873], [12.941, 1.282, 5.941], [3.446, 2.615, 0.281], [2.249, 6.855, 3.074], [1.608, 2.253, 8.021], [4.698, 5.017, 2.389], [7.284, 12.259, 12.979], [11.871, 9.344, 8.958], [6.052, 3.719, 10.027], [10.085, 3.653, 0.137], [6.529, 4.541, 12.697], [10.606, 6.443, 2.611], [7.428, 4.457, 1.196], [12.693, 3.155, 12.879], [5.834, 8.571, 14.082], [9.284, 12.136, 8.698], [12.253, 12.455, 10.934], [1.942, 2.742, 11.848], [13.617, 9.509, 1.976], [5.703, 10.854, 7.206], [2.569, 13.745, 2.306], [4.431, 5.282, 6.68], [0.338, 12.822, 8.09], [2.173, 10.524, 0.067], [14.594, 1.659, 2.616], [13.472, 5.454, 3.391], [14.739, 9.336, 12.134], [2.991, 6.317, 13.766], [6.204, 8.5, 4.447], [7.872, 4.469, 4.919], [13.749, 12.426, 0.032], [3.326, 2.024, 4.639]]}}, "run_times": ["melt and quench on a learned NEP in LAMMPS, and an anneal on PET-MAD-S 1.6, 6 runs (100 atoms): 1,169 to 1,877 s each on 4 vCPUs (AMD EPYC).", "r²SCAN+rVV10 relaxation in VASP, 6 runs (100 atoms): 411 to 1,979 s each on 16 vCPUs (AMD EPYC, Intel Xeon).", "r²SCAN response to a field in VASP, 3 runs (100 atoms): 2,071 to 3,984 s each on 16 vCPUs (AMD EPYC, Intel Xeon).", "r²SCAN+rVV10 force constants in VASP, 3 runs (100 atoms): 583 to 818 s each on 16 vCPUs (AMD EPYC).", "r²SCAN+rVV10 elastic constants in VASP, 6 runs (100 atoms): 784 to 2,289 s each on 16 vCPUs (AMD EPYC, Intel Xeon).", "HSE06 levels in VASP, 4 runs (100 atoms): 196 to 401 s each on 16 vCPUs (AMD EPYC, Intel Xeon).", "r²SCAN optical spectrum in VASP, 4 runs (100 atoms): 448 to 882 s each on 16 vCPUs (AMD EPYC, Intel Xeon).", "r²SCAN response to a field in VASP, with no result: 59 s on 16 vCPUs (Intel Xeon)."]}